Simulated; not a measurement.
{"formula": "Co2FePaO6", "space_group": "R3", "property": "relaxed structure and formation energy", "method": {"name": "r²SCAN+U (U = 2.3 eV on Co and 2.5 eV on Fe)", "program": "dft", "known_error": "On oxides and halides with a U in our tests, it missed measured formation enthalpies by 0.03 eV per atom and volumes by 1% on average."}, "notes": ["The values with spin–orbit coupling rest on a further run, with no atom moved and the spins started along c. All the others leave it out. With Pa to Cm we haven't tested the coupling's effect on the formation energy, which can differ much between functionals.", "The hull is built from a list of measured and predicted phases of these elements, in the same method. Most of those were relaxed by a learned potential and then loosely by DFT, which in a few left the potential's cell as it was.", "The energies of the metals with a U, and of O₂, F₂ and Cl₂, each have a shift that is fitted to measured formation enthalpies.", "A label such as Co1 counts that element's sites, in the structure's order.", "Our list of phases has no other structure of this formula, so none was compared.", "Few compounds of Pa have been made, so a missing competing phase is likelier than usual.", "Protactinium has no stable isotope, so this crystal is radioactive.", "In our tests on oxides, the gap in r²SCAN with a U missed measured ones by 0.5 eV on average, and was about as often too wide as too narrow.", "r²SCAN+U can choose the wrong magnetic order, or give one to a crystal that really has none."], "caution": "Some of these results are doubtful; see the notes after them.", "values": {"formation_energy_eV_per_atom": -2.243, "energy_above_hull_meV_per_atom": 70, "band_gap_eV": 2.19, "gap_is_direct": false, "least_direct_gap_eV": 2.24, "density_g_per_cm3": 7.14, "volume_Å3_per_atom": 11.65, "magnetic_order": "ferrimagnetic", "kind_of_order_is_decided_in_this_method": true, "net_moment_μB_per_formula_unit": 5.0, "formation_energy_with_spin_orbit_eV_per_atom": -2.255, "band_gap_with_spin_orbit_eV": 2.1, "dimensions_of_bonding": 3, "is_polar": true, "nearest_neighbours_Å": {"Co–O": 2.0, "Fe–O": 2.0, "Pa–O": 2.15}, "neighbours": {"Co1": "6 O (3 at 2.00 and 3 at 2.29 Å) [CoO₆ octahedron, uneven bonds, angles 78 to 106°]", "Co2": "6 O (3 at 2.06 and 3 at 2.21 Å) [CoO₆ octahedron, angles 75 to 104°]", "Fe": "6 O (3 at 2.00 and 3 at 2.10 Å) [FeO₆ octahedron, angles 80 to 101°]", "Pa": "6 O (3 at 2.15 and 3 at 2.23 Å) [PaO₆ octahedron, angles 81 to 102°]", "O1": "2 Co at 2.00 and 2.21 Å, 1 Fe at 2.10 Å and 1 Pa at 2.15 Å", "O2": "1 Fe at 2.00 Å, 2 Co at 2.06 and 2.29 Å and 1 Pa at 2.23 Å"}, "shortest_distances_of_other_pairs_Å": {"Co–Fe": 2.99, "Co–Pa": 3.05, "Co–Co": 3.86, "Fe–Pa": 3.88}, "lowest_mixture_of_other_formulas": [{"formula": "Pa2O5", "space_group": "R-3m", "share_of_atoms": 0.35, "formation_energy_eV_per_atom": -3.954, "structure_is_from": "our own calculations"}, {"formula": "CoFe2O4", "space_group": "Imma", "share_of_atoms": 0.35, "formation_energy_eV_per_atom": -1.6, "structure_is_from": "the Materials Project"}, {"formula": "CoO", "space_group": "P6_3mc", "share_of_atoms": 0.3, "formation_energy_eV_per_atom": -1.233, "structure_is_from": "the Materials Project"}], "energy_above_that_mixture_meV_per_atom": 70}, "structure": {"cell": {"a": 5.313, "c": 14.295}, "sites": [["Co", "3a", 0, 0, 0], ["Co", "3a", 0, 0, 0.5029], ["Fe", "3a", 0, 0, 0.7121], ["Pa", "3a", 0, 0, 0.213], ["O", "9b", 0.0363, 0.3797, 0.2799], ["O", "9b", 0.0261, 0.6789, 0.7765]], "relaxed_in": "r²SCAN+U (U = 2.3 eV on Co and 2.5 eV on Fe)", "before_relaxation": {"source": "a calculated one from the Alexandria database", "space_group": "R3", "cell": {"a": 5.195, "c": 14.503}, "sites": [["Co", "3a", 0, 0, 0], ["Co", "3a", 0, 0, 0.4895], ["Fe", "3a", 0, 0, 0.6866], ["Pa", "3a", 0, 0, 0.1959], ["O", "9b", 0.0041, 0.3776, 0.2627], ["O", "9b", 0.0365, 0.674, 0.7509]]}}, "notes_on_the_results": {"notes": ["DFT reaches this structure both by itself and after a learned potential has taken the relaxation's first steps. No distortion of lower symmetry was looked for, except any that an order of spins or orbitals brings, so the crystal may be unstable against one.", "The formation energy is relative to Co's fitted energy, Fe's fitted energy, tetragonal Pa and O₂'s fitted energy.", "The CoO in the mixture lies 4 meV per atom below its usual form, which is in space group Fm-3m (COD 1533087).", "Occupations of the d shells' natural orbitals, out of 1 for each spin, with U = 2.3 eV on Co and 2.5 eV on Fe: Co1, majority 1.00 × 2, 0.99 × 3 and minority 0.99 × 2, 0.12 × 2, 0.05; Co2, majority 0.99 × 5 and minority 0.98 × 2, 0.13 × 2, 0.05; Fe, majority 1.00 × 3, 0.99 × 2 and minority 0.25 × 2, 0.09 × 3.", "The electrons with a U may settle in several states, and this is the lowest that a search found in this cell.", "The band gap runs from the top of the valence bands at a point near k = (0, 0, 1.29) in the majority spin to the bottom of the conduction bands at the zone-boundary point k = (0, 0.5, 1) in the other. The least direct gap within one spin lies at a point near k = (0.49, −0.42, 0.76). Here k is in the reciprocal axes of the conventional cell."]}, "run_times": {"relaxation_and_ground_state": ["The learned potential PET-OMat, first guess at the structure, which DFT may not use (10 atoms): 11 s on 4 vCPUs (AMD EPYC).", "r²SCAN+U single point, 22 runs: from 12 s (10 atoms, 50 k-points, spin-polarised, light settings) to 7.2 min (10 atoms, 98 k-points, spin-polarised) on 4 vCPUs, summing to 22 min.", "r²SCAN+U single point, 10 runs (spin-polarised): from 18 s (20 atoms, 64 k-points, light settings) to 77 s (20 atoms, 196 k-points) on 16 vCPUs (AMD EPYC), summing to 4.6 min.", "r²SCAN+U search for the lowest filling of the orbitals, 3 runs (10 atoms, 25 k-points, spin-polarised, light settings): 14 s to 4.9 min each on 4 vCPUs (AMD EPYC), summing to 6.4 min.", "r²SCAN+U relaxation, 4 runs (spin-polarised): from 49 s (10 atoms, 98 k-points, 7 steps) to 10 min (10 atoms, 98 k-points, 10 steps) on 16 vCPUs (AMD EPYC), summing to 14 min.", "r²SCAN+U relaxation, with its SCF unconverged (10 atoms, 98 k-points, spin-polarised, 2 steps): 2.8 min on 16 vCPUs (AMD EPYC).", "r²SCAN+U single point with band energies, 2 runs (10 atoms, 392 k-points, spin-polarised): 38 s (bands at 29 k-points) and 44 s (bands at 94 k-points) on 16 vCPUs (AMD EPYC).", "r²SCAN+U+SOC single point with band energies (10 atoms, 4×4×4 k-mesh, bands at 19 k-points): 52 s on 16 vCPUs (AMD EPYC).", "Together these used 8.3 vCPU-hours."]}}